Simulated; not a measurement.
{"formula": "Yb(O2)F2", "space_group": "C2/m", "property": "band gap", "method": {"name": "HSE06, without phonons or spin–orbit coupling", "program": "dft", "known_error": "We have no test on such magnets, and in our tests on 44 magnetic insulators of 3d metals HSE06 missed the measured gap by 0.7 eV on average."}, "notes": ["Whether the gap is direct is judged in the zone of the magnetic cell, which is twice as large as the crystal's primitive cell and folds its bands.", "HSE06 with spin–orbit coupling isn't set up here for magnets.", "Spin–orbit coupling, which is left out, splits a partly filled f shell, and may change this gap markedly.", "The remaining notes are on the crystal's structure and ground state.", "r²SCAN binds trivalent Yb too weakly, by about 0.6 eV for each Yb atom beyond its usual error, and divalent YbCl₂ by 0.4, in our tests against measurement. It also puts Yb's filled 4f levels too high, which narrows the gap of a compound of divalent Yb or closes it.", "r²SCAN+rVV10 can choose the wrong magnetic order, or give one to a crystal that really has none."], "caution": "The crystal's structure or ground state is in some doubt; see the notes after the results.", "structure": {"cell": {"a": 6.53, "b": 3.879, "c": 7.106, "beta": 136.81}, "sites": [["Yb", "2a", 0, 0, 0], ["O", "4i", 0.3828, 0, 0.476], ["F", "4i", 0.2393, 0, 0.8804]], "relaxed_in": "r²SCAN+rVV10", "starting_structure": "a calculated one from the Alexandria database"}, "values": {"band_gap_eV": 2.37, "gap_type": "indirect", "least_direct_gap_eV": 2.56, "band_gap_with_spin_orbit_eV": null, "sizes_of_the_largest_moments_within_atomic_spheres_μB": {"Yb": 0.96, "O": 0.31}}, "ground_state": {"method": "r²SCAN+rVV10", "program": "dft", "energy_above_hull_meV_per_atom": 175, "band_gap_eV": 0.24, "band_gap_with_spin_orbit_eV": 0.22, "magnetic_order": "antiferromagnetic", "kind_of_order_is_decided_in_this_method": false}, "notes_on_the_results": {"notes": ["The remaining notes are on the crystal's structure and ground state.", "The crystal's relaxation moved far from the starting structure.", "The crystal's strongest bonds, judged by their lengths, formed layers before its relaxation, and now form a three-dimensional network.", "The magnetic order is undecided, since the states that were compared may fill their orbitals differently."]}, "run_times": {"this_property": ["HSE06 single point with band energies, 2 runs (10 atoms, 64 k-points, spin-polarised): 99 s (bands at 1 k-point) and 4.0 min (bands at 5 k-points) on 16 vCPUs."]}}